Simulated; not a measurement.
{"material": "amorphous SiO₂/largely crystalline HfO₂ with an oxide layer of Ba, at 3.6×10¹⁴ cations/cm²", "family": "thinner and thicker dipole layers between amorphous silica and largely crystalline hafnia", "design": {"dopant": "Ba", "codopant": null, "share": 50, "cations": 4}, "added_cations_1e14_per_cm2": {"Ba": 3.63}, "method": "Learned potentials made this structure. NEP89 quenched the two films, and PET-MAD relaxed them, and then, with every mass set to 25 u, melted the middle of the stack at 5000 K, held it at 3200 K for 4.5 ps, cooled it to 1400 K in 9 ps and then to 100 K, and relaxed it. r²SCAN at 500 eV (PAW, Γ point, dipole correction) then relaxed it for up to 12 steps, towards 0.12 eV/Å. Atoms tagged 0 stayed where the potentials put them, and those tagged 2 moved as one body. The undoped stacks' and crystalline oxides' values were calculated beforehand in the DFT code, with the same PAW files. A threshold shift is the vacuum step of a blank, which is the same stack with a layer of HfO₂, less this stack's. The blank's layer has as many cations as this one. What HSE06 adds to the blank is taken from a blank with eight. No cell was tested for whether bonds still join the silica to the hafnia.", "check_against_measurements": "At this dose the method failed its check. With La, Al and Y, mean shifts from the blank were 0.165 V off, where predicting no shift gives 0.166, though the three came out in the measured order. From the stack with no layer, which wasn't the check's zero, they were 0.05 V off. The measured values were interpolated or scaled from other doses, and the other elements and quantities are unchecked at this one. No measured shift was compared for Ba.", "limits": "There is no silicon channel, gate metal or fixed charge, and the layer was put at the interface by hand. The potentials have no explicit long-range electrostatics. PET-MAD's energies favour large dipoles more than r²SCAN's do, so it probably exaggerates differences between layers. The slab's free faces can set its gap. The melt's height is fixed by an assumed volume for each oxide, which the added thickness mostly repeats.", "note": "This is one small glass. Its step scatters from glass to glass by 0.6 to 1.2 V, depending on the layer, so only the mean of many is a prediction. A state's shares are as the DFT code divides it among the atoms, and another division would give other shares.", "zero_of_the_shifts": "The blank only adds HfO₂ to HfO₂, which should shift nothing, yet its vacuum step lies 0.21 ± 0.05 V from that of the stack with no layer, for an unknown cause. So the zero of these shifts is unsure by about that much, and those from the blank were mostly more negative than the measured ones.", "threshold_shift_of_all_cells_V": {"mean": -0.871, "standard_error": 0.087, "cells": 127, "mean_from_the_stack_with_no_layer": -0.658}, "r2SCAN": {"vacuum_step_hafnia_less_silica_eV": -0.261, "slab_gap_eV": 4.064, "highest_filled_state_shares": {"Si": 0.0, "O": 0.94, "Hf": 0.03, "Ba": 0.03}, "lowest_empty_state_shares": {"Si": 0.18, "O": 0.7, "Hf": 0.05, "Ba": 0.07}, "threshold_shift_V": -0.92, "largest_force_left_eV_per_angstrom": 0.08, "dopants": {"Ba": {"effective_coordination_number": 4.6, "oxygen_bond_angstrom": 2.624, "share_of_its_oxygens_on_Si": 0.06, "share_of_its_oxygens_on_Hf": 1.0}}, "Si_O_Si_bridges": 48, "oxygens_on_one_Si": 1, "O_O_bonds": 0}, "structure_from_the_learned_potentials": {"cell_angstrom": [10.5, 10.5, 28.0], "elements": "Si O O O O O O O O O Si Si O Si O O O O O Si O O Si Si Si O O Si O O O O O Si Si Si Si O O O Si O Si O O Si O Si O O O O O O O Si Si O O Si O Si Si O O Si O O O O O Si Hf Hf O Hf Hf O O O Hf O Hf O O O O O O O O O O O Hf Hf O O O O O O O O O O O Hf O O O Hf O Hf Hf O Hf O O Hf O Hf Hf O O Hf O O Hf O O Hf Hf O Hf O O O Hf O Hf O O Hf Ba O O O O Ba Ba Ba", "tags": "01001000000011111010000110011010001111010101011010101011001001100001111011121212221222222221112211222112122112121211121212221112211121211112122111111111", "positions_angstrom": [[1.001, 0.464, 6.155], [0.727, 9.28, 9.926], [0.733, 9.462, 5.528], [10.414, 1.648, 5.813], [0.548, 6.242, 15.395], [9.079, 9.995, 8.492], [3.467, 5.588, 7.367], [7.79, 6.24, 5.167], [2.524, 7.428, 5.542], [0.857, 7.606, 7.48], [3.625, 1.691, 6.618], [9.263, 5.832, 5.75], [1.466, 1.304, 17.872], [4.188, 9.38, 11.419], [6.476, 1.684, 12.126], [7.601, 3.986, 12.073], [7.351, 6.608, 11.592], [1.061, 4.887, 7.716], [0.476, 7.683, 11.96], [0.24, 6.236, 8.11], [2.949, 3.075, 7.105], [9.174, 3.035, 7.846], [0.988, 7.881, 5.877], [8.146, 5.234, 11.212], [2.394, 3.791, 11.123], [4.939, 6.402, 5.219], [7.831, 2.153, 5.789], [0.167, 1.484, 11.481], [0.26, 6.381, 9.7], [4.55, 7.909, 7.299], [4.799, 1.706, 10.25], [6.599, 3.22, 7.846], [0.977, 0.293, 7.761], [2.572, 4.368, 7.979], [7.794, 2.421, 11.644], [0.05, 10.421, 8.997], [0.491, 6.192, 11.279], [7.441, 8.964, 10.345], [10.41, 6.859, 5.157], [5.356, 8.339, 11.916], [3.802, 6.824, 6.334], [7.874, 2.318, 10.03], [9.294, 2.764, 6.223], [8.062, 4.827, 9.632], [5.089, 1.95, 5.951], [6.464, 7.762, 10.867], [2.649, 3.986, 9.539], [7.906, 3.385, 8.824], [1.268, 2.671, 11.594], [3.947, 0.714, 7.852], [4.268, 0.261, 12.288], [9.305, 6.053, 7.374], [10.43, 1.24, 9.919], [6.349, 5.993, 7.329], [1.768, 5.243, 11.634], [4.8, 1.942, 11.968], [7.565, 9.588, 8.823], [6.233, 4.165, 5.392], [2.711, 8.805, 11.654], [6.339, 5.727, 5.722], [6.504, 0.295, 8.597], [4.952, 0.56, 9.123], [1.139, 9.111, 11.485], [2.498, 0.951, 5.707], [7.126, 8.416, 7.804], [6.422, 2.822, 6.26], [9.533, 4.225, 5.497], [9.639, 5.476, 11.819], [5.704, 7.092, 9.614], [3.787, 3.352, 11.788], [4.474, 9.673, 9.862], [5.906, 7.376, 8.034], [8.819, 8.3, 18.702], [7.192, 10.495, 16.785], [9.249, 1.871, 12.208], [8.842, 7.06, 22.414], [5.491, 8.302, 18.766], [1.839, 8.314, 20.83], [3.639, 4.249, 19.178], [1.842, 0.339, 21.025], [3.591, 9.726, 21.314], [5.341, 8.314, 20.832], [5.373, 3.063, 18.641], [0.095, 5.91, 22.838], [3.591, 3.103, 22.785], [8.842, 5.587, 21.028], [0.092, 8.35, 22.787], [5.34, 3.063, 20.828], [7.088, 3.102, 22.784], [7.091, 8.352, 22.789], [3.593, 0.663, 22.838], [3.646, 1.186, 15.945], [6.467, 1.535, 17.92], [4.635, 2.149, 13.638], [3.592, 4.475, 21.314], [0.092, 9.724, 21.316], [3.633, 6.631, 15.006], [6.345, 9.984, 14.967], [0.092, 3.101, 22.783], [7.091, 0.662, 22.843], [1.842, 3.064, 20.829], [6.954, 4.289, 19.126], [1.896, 9.261, 17.002], [3.592, 5.912, 22.841], [1.635, 3.902, 16.867], [8.841, 8.314, 20.832], [5.344, 0.338, 21.024], [1.948, 7.744, 15.501], [3.633, 9.107, 14.722], [5.34, 5.589, 21.025], [0.622, 8.824, 14.556], [7.091, 9.725, 21.318], [0.018, 9.481, 19.191], [1.843, 7.059, 22.412], [4.62, 0.303, 14.476], [5.014, 6.88, 17.458], [5.097, 7.787, 15.651], [8.841, 0.338, 21.029], [7.198, 7.031, 18.73], [5.342, 1.81, 22.412], [5.564, 4.103, 16.909], [8.841, 1.81, 22.414], [5.341, 7.06, 22.414], [7.09, 5.913, 22.838], [3.778, 1.737, 18.849], [3.217, 0.277, 17.658], [7.107, 9.587, 19.103], [0.092, 0.662, 22.839], [1.843, 1.811, 22.412], [2.04, 6.755, 17.439], [10.339, 6.989, 18.577], [0.363, 5.444, 17.259], [7.09, 4.476, 21.313], [8.455, 8.882, 16.846], [0.093, 4.475, 21.313], [3.515, 9.218, 19.164], [5.138, 9.452, 17.128], [8.66, 1.094, 16.232], [6.89, 5.568, 17.309], [1.844, 5.589, 21.022], [2.038, 3.086, 18.681], [3.588, 8.353, 22.784], [8.841, 3.064, 20.83], [1.562, 8.2, 18.726], [9.017, 7.394, 14.447], [8.833, 5.093, 16.954], [0.697, 0.062, 12.165], [0.348, 4.234, 19.11], [6.716, 6.652, 15.483], [0.437, 0.614, 15.424], [8.929, 2.569, 18.316], [3.661, 4.064, 15.154]]}, "structure_after_r2SCAN": {"cell_angstrom": [10.5, 10.5, 28.0], "elements": "Si O O O O O O O O O Si Si O Si O O O O O Si O O Si Si Si O O Si O O O O O Si Si Si Si O O O Si O Si O O Si O Si O O O O O O O Si Si O O Si O Si Si O O Si O O O O O Si Hf Hf O Hf Hf O O O Hf O Hf O O O O O O O O O O O Hf Hf O O O O O O O O O O O Hf O O O Hf O Hf Hf O Hf O O Hf O Hf Hf O O Hf O O Hf O O Hf Hf O Hf O O O Hf O Hf O O Hf Ba O O O O Ba Ba Ba", "tags": "01001000000011111010000110011010001111010101011010101011001001100001111011121212221222222221112211222112122112121211121212221112211121211112122111111111", "positions_angstrom": [[1.001, 0.464, 6.155], [0.727, 9.26, 9.926], [0.733, 9.462, 5.528], [10.414, 1.648, 5.813], [0.743, 6.224, 15.434], [9.079, 9.995, 8.492], [3.467, 5.588, 7.367], [7.79, 6.24, 5.167], [2.524, 7.428, 5.542], [0.857, 7.606, 7.48], [3.625, 1.691, 6.618], [9.263, 5.832, 5.75], [1.63, 1.303, 17.936], [4.186, 9.389, 11.43], [6.506, 1.608, 12.082], [7.581, 3.957, 12.06], [7.334, 6.586, 11.584], [1.061, 4.887, 7.716], [0.471, 7.66, 11.956], [0.24, 6.236, 8.11], [2.949, 3.075, 7.105], [9.174, 3.035, 7.846], [0.988, 7.881, 5.877], [8.13, 5.213, 11.215], [2.401, 3.774, 11.121], [4.939, 6.402, 5.219], [7.831, 2.153, 5.789], [0.182, 1.464, 11.487], [0.248, 6.381, 9.695], [4.55, 7.909, 7.299], [4.806, 1.715, 10.241], [6.599, 3.22, 7.846], [0.977, 0.293, 7.761], [2.572, 4.368, 7.979], [7.806, 2.392, 11.631], [0.055, 10.408, 9.005], [0.482, 6.173, 11.272], [7.447, 8.951, 10.34], [10.41, 6.859, 5.157], [5.358, 8.347, 11.909], [3.802, 6.824, 6.334], [7.896, 2.31, 10.015], [9.294, 2.764, 6.223], [8.051, 4.823, 9.627], [5.089, 1.95, 5.951], [6.463, 7.756, 10.868], [2.658, 3.978, 9.534], [7.906, 3.385, 8.824], [1.28, 2.653, 11.59], [3.947, 0.714, 7.852], [4.259, 0.272, 12.294], [9.305, 6.053, 7.374], [10.449, 1.227, 9.921], [6.349, 5.993, 7.329], [1.765, 5.23, 11.613], [4.826, 1.932, 11.967], [7.565, 9.588, 8.823], [6.233, 4.165, 5.392], [2.715, 8.79, 11.638], [6.339, 5.727, 5.722], [6.504, 0.295, 8.597], [4.953, 0.56, 9.128], [1.14, 9.09, 11.492], [2.498, 0.951, 5.707], [7.126, 8.416, 7.804], [6.422, 2.822, 6.26], [9.533, 4.225, 5.497], [9.633, 5.446, 11.801], [5.698, 7.093, 9.609], [3.792, 3.328, 11.779], [4.47, 9.682, 9.87], [5.906, 7.376, 8.034], [8.978, 8.321, 18.758], [7.335, 10.528, 16.85], [9.261, 1.858, 12.193], [8.999, 7.076, 22.47], [5.649, 8.333, 18.827], [1.995, 8.33, 20.886], [3.788, 4.274, 19.227], [1.999, 0.356, 21.081], [3.748, 9.743, 21.37], [5.498, 8.331, 20.888], [5.527, 3.096, 18.703], [0.251, 5.926, 22.894], [3.748, 3.12, 22.841], [8.998, 5.604, 21.084], [0.248, 8.366, 22.843], [5.496, 3.08, 20.884], [7.244, 3.118, 22.84], [7.248, 8.369, 22.845], [3.749, 0.68, 22.894], [3.78, 1.196, 15.968], [6.622, 1.566, 17.988], [4.73, 2.175, 13.626], [3.748, 4.491, 21.37], [0.248, 9.741, 21.372], [3.806, 6.65, 15.068], [6.465, 10.038, 15.025], [0.249, 3.118, 22.839], [7.247, 0.679, 22.899], [1.999, 3.081, 20.885], [7.112, 4.326, 19.17], [2.061, 9.269, 17.044], [3.749, 5.929, 22.897], [1.794, 3.902, 16.925], [8.997, 8.331, 20.888], [5.5, 0.355, 21.08], [2.111, 7.75, 15.547], [3.782, 9.122, 14.736], [5.497, 5.605, 21.081], [0.788, 8.811, 14.579], [7.248, 9.741, 21.374], [0.175, 9.498, 19.236], [2.0, 7.076, 22.468], [4.735, 0.328, 14.497], [5.184, 6.917, 17.507], [5.259, 7.821, 15.709], [8.997, 0.354, 21.085], [7.356, 7.062, 18.787], [5.499, 1.826, 22.468], [5.718, 4.13, 16.966], [8.998, 1.827, 22.47], [5.498, 7.076, 22.47], [7.246, 5.93, 22.894], [3.944, 1.76, 18.875], [3.382, 0.293, 17.705], [7.265, 9.612, 19.144], [0.249, 0.679, 22.895], [1.999, 1.828, 22.468], [2.19, 6.767, 17.5], [10.49, 7.015, 18.616], [0.535, 5.459, 17.32], [7.247, 4.492, 21.369], [8.631, 8.926, 16.892], [0.249, 4.492, 21.369], [3.663, 9.251, 19.215], [5.284, 9.49, 17.191], [8.776, 1.147, 16.277], [7.041, 5.596, 17.375], [2.001, 5.606, 21.078], [2.196, 3.093, 18.745], [3.744, 8.37, 22.84], [8.997, 3.08, 20.886], [1.715, 8.222, 18.784], [9.18, 7.358, 14.546], [8.986, 5.157, 16.989], [0.7, 0.04, 12.164], [0.505, 4.256, 19.154], [6.863, 6.689, 15.528], [0.56, 0.581, 15.562], [9.062, 2.635, 18.364], [3.82, 4.091, 15.233]]}, "run_times": ["melt and quench of 2 cells with the learned potential PET-MAD, 64 runs (152 atoms): 2,449 to 5,325 s each on 4 vCPUs (AMD EPYC, Intel Xeon).", "r²SCAN relaxation, 127 runs (152 atoms): 85 to 1,193 s each on 16 vCPUs (AMD EPYC, Intel Xeon).", "HSE06 single point, 4 runs (152 atoms): 328 to 542 s each on 16 vCPUs (AMD EPYC)."]}